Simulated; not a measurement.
{"formula": "LiNO2·H2O", "space_group": "P2_1/c", "property": "orbital make-up of the electronic states", "method": {"name": "r²SCAN+rVV10, with Löwdin's projections of the states", "program": "our DFT code", "known_error": "In our tests on 61 crystals, our DFT code and VASP agreed within 0.05 eV on a centre and 1 point on a share nine times in ten, but another choice of orbitals often changes a share by 10 to 60% of itself, and typically moves a centre by 0.1 eV, or by 0.3 for an early metal's d and 0.7 for a metal's p."}, "notes": ["Our DFT code projects the states on free atoms' orbitals, made orthogonal by Löwdin's method, and our own script averages over energy, so counts and shares are approximate.", "A shell's centre is the mean energy of the middle 80% of its filled states, over all its element's atoms, and its marks are the means around their 10% and 90% points. Its count includes its share of the bonds, so a formally empty shell has one too.", "What a shell has below the lowest energy that is counted, as in the 2s bands of N, O and F, is left out, so its count can be short.", "Energies are from the valence-band top, and states are counted down to −12 eV. A shell may have gaps between its marks, so its centre is a mean and needn't be a level. Weight in a distant band can pull a mark far out, and the centre too.", "The shares of the highest filled and the lowest empty state are means over any states that are degenerate with them. Those within 0.3 eV can differ, since a flatter band nearby can outweigh that state.", "The rest of the states lies in shells that aren't named, such as most elements' outer s, or in no orbital, as between the atoms. Most metals' empty p shells aren't projected on, so their neighbours' counts and shares take in part of that weight.", "The remaining notes are on the crystal's structure and ground state.", "The gap in r²SCAN+rVV10 is typically 20 to 30% too narrow, by our tests."], "structure": {"cell": {"a": 3.236, "b": 14.029, "c": 6.398, "beta": 109.63}, "sites": [["Li", "4e", 0.1178, 0.1652, 0.3577], ["N", "4e", 0.2474, 0.1395, 0.7703], ["H", "4e", 0.429, 0.5369, 0.2412], ["H", "4e", 0.5808, 0.6146, 0.434], ["O", "4e", 0.1035, 0.2174, 0.6776], ["O", "4e", 0.3148, 0.0782, 0.6438], ["O", "4e", 0.4654, 0.6058, 0.2717]], "relaxed_in": "r²SCAN+rVV10", "starting_structure": "a measured one from the Crystallography Open Database"}, "values": {"filled_shells": {"N 2p": {"electrons_per_atom": 2.5, "centre_eV": -5.8, "lower_mark_eV": -7.5, "upper_mark_eV": -0.5}, "H 1s": {"electrons_per_atom": 0.4, "centre_eV": -7.21, "lower_mark_eV": -9.0, "upper_mark_eV": -3.7}, "O 2p": {"electrons_per_atom": 4.7, "centre_eV": -3.81, "lower_mark_eV": -8.0, "upper_mark_eV": -0.7}}, "shares_within_0.3_eV_of_the_valence_band_top_percent": {"O 2p": 63, "N 2p": 20, "H 1s": 1, "the rest": 16}, "shares_within_0.3_eV_of_the_conduction_band_bottom_percent": {"N 2p": 49, "O 2p": 46, "the rest": 4}, "shares_of_the_highest_filled_state_percent": {"O 2p": 63, "N 2p": 21, "H 1s": 1, "the rest": 14}, "shares_of_the_lowest_empty_state_percent": {"N 2p": 49, "O 2p": 46, "the rest": 5}}, "ground_state": {"method": "r²SCAN+rVV10", "program": "our DFT code", "energy_above_hull_meV_per_atom": 78, "magnetic_order": "none"}, "notes_on_the_results": {"notes": ["The remaining notes are on the crystal's structure and ground state.", "Its volume ends 7% smaller than in the measured structure from which it began. The calculation leaves out thermal and zero-point expansion."]}, "run_times": {"this_property": ["Our DFT code, r²SCAN+rVV10 single point with density of states (28 atoms, 96 k-points, 612-point k-mesh for the density of states): 36 s on 16 vCPUs (AMD EPYC)."]}}